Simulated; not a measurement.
{"series": "Crystals in I4/mmm with 2+2+2 Pd and 2 X in the primitive cell: Hall coefficients", "what_changes": "the element X, and at times its site or the structure's type", "about": "These values are gathered from the members' own records, and the series may have further members that aren't given here. A pair of members is compared in the methods that have both. The methods disagree on it if two put it in opposite orders, each by more than any stated margin, and it's otherwise too close to tell if one is within that margin. Signs are counted likewise. A percentage is null where the mean size is within the margin. Agreement between methods doesn't show that they're right.", "quantities": [{"quantity": "the mean weak-field Hall coefficient at 295 K, for equal mean free paths, in 1e-10 m³/C", "methods_and_checks": ["Plane-wave PAW DFT, on perfect crystals at zero pressure, some of which may really be disordered, or stable only at another pressure or temperature. The main method is r²SCAN. Every method takes the main one's 0 K lattice. The transport is semiclassical, and the scattering isn't calculated: all states are assumed to have equal paths. The mean is a third of the Hall tensor's trace, and is negative for electrons. Our Hall coefficients missed their lab check, which was fixed beforehand for equal paths. In 15 nonmagnetic compounds at room temperature, two of them silicides and none an aluminide, the main method's differed from the measured ones by a median 59%, with one sign wrong, and 5 of 14 elements' signs were wrong too. For equal times the compounds' differed by 57%, with no sign wrong. With the phonons' own scattering they differed by 39%, with no sign wrong, in the 14 that gave a value. Most of the measurements are of films or were read off figures, and three doubtful ones were left out. Other studies of three of our worst misses, which we looked for only afterwards, differ from those used by up to tenfold and lie nearer to ours, so these figures may overstate our errors up to twofold."], "members": [{"member": "MgPd3 (I4/mmm)", "note": "In HSE06 the program warned of a possible lower state, with a gap or unpaired spins, though true metals can get that warning too. None was searched for. The mean Hall coefficient's sign depends on the scattering: r²SCAN's for equal paths is the opposite of that for equal times, and so may be wrong. In r²SCAN its bands' parts of the mean Hall coefficient for equal paths nearly cancel, so unequal scattering could change even its sign.", "r²SCAN": 0.624, "PBEsol": 0.935, "LAK": 0.474, "HSE06": 0.307, "r²SCAN with spin–orbit coupling": 0.47}, {"member": "Pd3In (I4/mmm)", "r²SCAN": 9.81, "PBEsol": 9.42, "LAK": 8.35, "HSE06": 10.3, "r²SCAN with spin–orbit coupling": 10.8}, {"member": "Pd3Tl (I4/mmm)", "r²SCAN": 14.3, "PBEsol": 13.9, "LAK": 11.3, "HSE06": 13.2, "r²SCAN with spin–orbit coupling": 14.3}], "agreement": {"margin": 0.05, "all methods": {"on_each_member's_sign": {"agree": 3, "disagree": 0}, "on_each_pair's_order": {"agree": 3, "disagree": 0}}, "PBEsol against r²SCAN": {"on_each_member's_sign": {"agree": 3, "disagree": 0}, "on_each_pair's_order": {"agree": 3, "disagree": 0}, "mean_difference": -0.16, "mean_absolute_difference_as_percent_of_the_mean_size": 4.5, "mean_absolute_difference_in_changes_between_members_as_percent_of_their_mean_size": 5.2}, "LAK against r²SCAN": {"on_each_member's_sign": {"agree": 3, "disagree": 0}, "on_each_pair's_order": {"agree": 3, "disagree": 0}, "mean_difference": -1.54, "mean_absolute_difference_as_percent_of_the_mean_size": 18.6, "mean_absolute_difference_in_changes_between_members_as_percent_of_their_mean_size": 20.8}, "HSE06 against r²SCAN": {"on_each_member's_sign": {"agree": 3, "disagree": 0}, "on_each_pair's_order": {"agree": 3, "disagree": 0}, "mean_difference": -0.309, "mean_absolute_difference_as_percent_of_the_mean_size": 7.7, "mean_absolute_difference_in_changes_between_members_as_percent_of_their_mean_size": 11.6}, "r²SCAN with spin–orbit coupling against r²SCAN": {"on_each_member's_sign": {"agree": 3, "disagree": 0}, "on_each_pair's_order": {"agree": 3, "disagree": 0}, "mean_difference": 0.279, "mean_absolute_difference_as_percent_of_the_mean_size": 4.6, "mean_absolute_difference_in_changes_between_members_as_percent_of_their_mean_size": 8.4}}}, {"quantity": "the mean weak-field Hall coefficient at 295 K, for equal relaxation times, in 1e-10 m³/C", "methods_and_checks": ["Plane-wave PAW DFT, on perfect crystals at zero pressure, some of which may really be disordered, or stable only at another pressure or temperature. The main method is r²SCAN. Every method takes the main one's 0 K lattice. The transport is semiclassical, and the scattering isn't calculated: all states are assumed to have equal times. The mean is a third of the Hall tensor's trace, and is negative for electrons. Our Hall coefficients missed their lab check, which was fixed beforehand for equal paths. In 15 nonmagnetic compounds at room temperature, two of them silicides and none an aluminide, the main method's differed from the measured ones by a median 59%, with one sign wrong, and 5 of 14 elements' signs were wrong too. For equal times the compounds' differed by 57%, with no sign wrong. With the phonons' own scattering they differed by 39%, with no sign wrong, in the 14 that gave a value. Most of the measurements are of films or were read off figures, and three doubtful ones were left out. Other studies of three of our worst misses, which we looked for only afterwards, differ from those used by up to tenfold and lie nearer to ours, so these figures may overstate our errors up to twofold."], "members": [{"member": "MgPd3 (I4/mmm)", "note": "In HSE06 the program warned of a possible lower state, with a gap or unpaired spins, though true metals can get that warning too. None was searched for. The mean Hall coefficient's sign depends on the scattering: r²SCAN's for equal paths is the opposite of that for equal times, and so may be wrong. In r²SCAN its bands' parts of the mean Hall coefficient for equal paths nearly cancel, so unequal scattering could change even its sign.", "r²SCAN": -3.07, "PBEsol": -2.6, "LAK": -3.15, "HSE06": -3.12, "r²SCAN with spin–orbit coupling": -2.75}, {"member": "Pd3In (I4/mmm)", "r²SCAN": 6.62, "PBEsol": 7.8, "LAK": 5.69, "HSE06": 6.68, "r²SCAN with spin–orbit coupling": 8.1}, {"member": "Pd3Tl (I4/mmm)", "r²SCAN": 8.86, "PBEsol": 9.97, "LAK": 5.82, "HSE06": 6.3, "r²SCAN with spin–orbit coupling": 8.92}], "agreement": {"margin": 0.05, "all methods": {"on_each_member's_sign": {"agree": 3, "disagree": 0}, "on_each_pair's_order": {"agree": 2, "disagree": 1}}, "PBEsol against r²SCAN": {"on_each_member's_sign": {"agree": 3, "disagree": 0}, "on_each_pair's_order": {"agree": 3, "disagree": 0}, "mean_difference": 0.92, "mean_absolute_difference_as_percent_of_the_mean_size": 14.9, "mean_absolute_difference_in_changes_between_members_as_percent_of_their_mean_size": 6.0}, "LAK against r²SCAN": {"on_each_member's_sign": {"agree": 3, "disagree": 0}, "on_each_pair's_order": {"agree": 3, "disagree": 0}, "mean_difference": -1.35, "mean_absolute_difference_as_percent_of_the_mean_size": 21.8, "mean_absolute_difference_in_changes_between_members_as_percent_of_their_mean_size": 24.8}, "HSE06 against r²SCAN": {"on_each_member's_sign": {"agree": 3, "disagree": 0}, "on_each_pair's_order": {"agree": 2, "disagree": 1}, "mean_difference": -0.85, "mean_absolute_difference_as_percent_of_the_mean_size": 14.4, "mean_absolute_difference_in_changes_between_members_as_percent_of_their_mean_size": 22.0}, "r²SCAN with spin–orbit coupling against r²SCAN": {"on_each_member's_sign": {"agree": 3, "disagree": 0}, "on_each_pair's_order": {"agree": 3, "disagree": 0}, "mean_difference": 0.62, "mean_absolute_difference_as_percent_of_the_mean_size": 10.0, "mean_absolute_difference_in_changes_between_members_as_percent_of_their_mean_size": 11.9}}}, {"quantity": "the transverse magnetoresistance at 295 K, in 10 T and for a path of 10 nm, in %", "methods_and_checks": ["Plane-wave PAW DFT, on perfect crystals at zero pressure, some of which may really be disordered, or stable only at another pressure or temperature. The main method is r²SCAN. Every method takes the main one's 0 K lattice. The transport is semiclassical, and the scattering isn't calculated: all states are assumed to have equal paths. It's a mean over three axes at right angles, and has no lab check."], "members": [{"member": "MgPd3 (I4/mmm)", "note": "In HSE06 the program warned of a possible lower state, with a gap or unpaired spins, though true metals can get that warning too. None was searched for.", "r²SCAN": 2.6, "PBEsol": 2.7, "LAK": 2.6, "HSE06": 2.5, "r²SCAN with spin–orbit coupling": 2.2}, {"member": "Pd3In (I4/mmm)", "r²SCAN": 3.0, "PBEsol": 3.1, "LAK": 2.9, "HSE06": 3.0, "r²SCAN with spin–orbit coupling": 2.7}, {"member": "Pd3Tl (I4/mmm)", "r²SCAN": 3.4, "PBEsol": 3.4, "LAK": 3.5, "HSE06": 3.5, "r²SCAN with spin–orbit coupling": 3.1}], "agreement": {"margin": 0.01, "all methods": {"on_each_member's_sign": {"agree": 3, "disagree": 0}, "on_each_pair's_order": {"agree": 3, "disagree": 0}}, "PBEsol against r²SCAN": {"on_each_member's_sign": {"agree": 3, "disagree": 0}, "on_each_pair's_order": {"agree": 3, "disagree": 0}, "mean_difference": 0.0667, "mean_absolute_difference_as_percent_of_the_mean_size": 2.2, "mean_absolute_difference_in_changes_between_members_as_percent_of_their_mean_size": 12.5}, "LAK against r²SCAN": {"on_each_member's_sign": {"agree": 3, "disagree": 0}, "on_each_pair's_order": {"agree": 3, "disagree": 0}, "mean_difference": 0.0, "mean_absolute_difference_as_percent_of_the_mean_size": 2.2, "mean_absolute_difference_in_changes_between_members_as_percent_of_their_mean_size": 25.0}, "HSE06 against r²SCAN": {"on_each_member's_sign": {"agree": 3, "disagree": 0}, "on_each_pair's_order": {"agree": 3, "disagree": 0}, "mean_difference": 0.0, "mean_absolute_difference_as_percent_of_the_mean_size": 2.2, "mean_absolute_difference_in_changes_between_members_as_percent_of_their_mean_size": 25.0}, "r²SCAN with spin–orbit coupling against r²SCAN": {"on_each_member's_sign": {"agree": 3, "disagree": 0}, "on_each_pair's_order": {"agree": 3, "disagree": 0}, "mean_difference": -0.333, "mean_absolute_difference_as_percent_of_the_mean_size": 11.1, "mean_absolute_difference_in_changes_between_members_as_percent_of_their_mean_size": 12.5}}}]}